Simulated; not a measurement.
{"series": "Crystals of M(C6H6NO)2(NMe2)2 (C6H6NO is Cc1cccc([O-])n1; NMe2 is C[N-]C)", "what_changes": "the metal M, or the crystal's form", "about": "These values are gathered from the members' own records, and the series may have further members that aren't given here. A pair of members is compared in the methods that have both. The methods disagree on it if two put it in opposite orders, each by more than any stated margin, and it's otherwise too close to tell if one is within that margin. Signs are counted likewise. A percentage is null where the mean size is within the margin. Agreement between methods doesn't show that they're right.", "quantities": [{"quantity": "the static energy of sublimation, in kJ/mol", "methods_and_checks": ["Plane-wave PAW DFT in VASP 6.6.1, at 520 eV, without spin–orbit coupling. rev-vdW-DF2 relaxed the crystal, with its cell and in its starting symmetry unless a mode at Γ proved clearly unstable, and the free molecule. r²SCAN-D4, r²SCAN+rVV10 and, in all but the dearest crystals, PBE0-D4 are single points on those structures. The compound is taken to stay this crystal and to evaporate whole: melting, other crystal forms, the loss of a ligand and decomposition weren't calculated, so a value doesn't show that it can be sublimed. In a check against measurements, rev-vdW-DF2 met our marks for enthalpies and temperatures, but missed our mark for changes between like compounds. They're mostly halides, carbonyls, cyclopentadienyls and β-diketonates, with no amide or alkoxide. Some vibrations, single points and gases' shapes were redone after its first scores. On 69 measured crystals the enthalpy's mean error was 13% in rev-vdW-DF2, 13% in r²SCAN-D4, 19% in r²SCAN+rVV10 and 11% in PBE0-D4, with biases of +8%, +3%, +17% and +3%. Part of that is the measurements', as two of one compound differ by 13% on average, in the 39 that have several. In rev-vdW-DF2 the change between 92 like pairs was off by 14 kJ/mol (81% of its mean size), with the right sign in 40 of the 53 changes of 10 kJ/mol or more. On 29, the kelvins at which a measured pressure is reached were off by 8%, 12%, 8% and 12%, in that order of methods, and the pressures by a mean 1.0, 1.6, 1.0 and 1.7 powers of ten. For the 16 metal-organics, hypothetical packings included, log10 of the calculated pressure over the measured one averaged +1.2, +1.9, +0.1 and +2.4, and 9 M(acac)3's entropies of sublimation were 12 to 20% too high, which r²SCAN+rVV10's high enthalpies offset. Hypothetical packings were off by 24% in 25 enthalpies and 15% in 6 temperatures, in rev-vdW-DF2. The worst temperature, ZrBr4's, was off by -44%."], "members": [{"member": "Ti(C6H6NO)2(NMe2)2 in P-1, COD 7035135", "rev-vdW-DF2": 127.7, "r²SCAN-D4": 119.1, "r²SCAN+rVV10": 135.4, "PBE0-D4": 112.4}, {"member": "Zr(C6H6NO)2(NMe2)2 in P-1, hypothetical, packed as its analogue in COD 7035135", "rev-vdW-DF2": 132.3, "r²SCAN-D4": 122.4, "r²SCAN+rVV10": 139.9, "PBE0-D4": 116.6}, {"member": "Hf(C6H6NO)2(NMe2)2 in P-1, hypothetical, packed as its analogue in COD 7035135", "rev-vdW-DF2": 132.4, "r²SCAN-D4": 121.8, "r²SCAN+rVV10": 140.0, "PBE0-D4": 116.0}], "agreement": {"margin": 2.0, "all methods": {"on_each_member's_sign": {"agree": 3, "disagree": 0}, "on_each_pair's_order": {"agree": 2, "disagree": 0, "too_close_to_tell": 1}}, "r²SCAN-D4 against rev-vdW-DF2": {"on_each_member's_sign": {"agree": 3, "disagree": 0}, "on_each_pair's_order": {"agree": 2, "disagree": 0, "too_close_to_tell": 1}, "mean_difference": -9.7, "mean_absolute_difference_as_percent_of_the_mean_size": 7.4, "mean_absolute_difference_in_changes_between_members_as_percent_of_their_mean_size": 42.6}, "r²SCAN+rVV10 against rev-vdW-DF2": {"on_each_member's_sign": {"agree": 3, "disagree": 0}, "on_each_pair's_order": {"agree": 2, "disagree": 0, "too_close_to_tell": 1}, "mean_difference": 7.63, "mean_absolute_difference_as_percent_of_the_mean_size": 5.8, "mean_absolute_difference_in_changes_between_members_as_percent_of_their_mean_size": 2.1}, "PBE0-D4 against rev-vdW-DF2": {"on_each_member's_sign": {"agree": 3, "disagree": 0}, "on_each_pair's_order": {"agree": 2, "disagree": 0, "too_close_to_tell": 1}, "mean_difference": -15.8, "mean_absolute_difference_as_percent_of_the_mean_size": 12.1, "mean_absolute_difference_in_changes_between_members_as_percent_of_their_mean_size": 23.4}}}]}